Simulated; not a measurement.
{"material": "amorphous SiO₂/largely crystalline HfO₂ with an oxide layer of 75% La and 25% Zr", "family": "dipole layers between amorphous silica and largely crystalline hafnia", "design": {"dopant": "La", "codopant": "Zr", "share": 25}, "added_cations_1e14_per_cm2": {"La": 5.44, "Zr": 1.81}, "method": "Learned potentials made this structure. NEP89 quenched the two films, and PET-MAD relaxed them, and then, with every mass set to 25 u, melted the middle of the stack at 5000 K, held it at 3200 K for 4.5 ps, cooled it to 1400 K in 9 ps and then to 100 K, and relaxed it. r²SCAN at 500 eV (PAW, Γ point, dipole correction) then relaxed it for up to 12 steps, towards 0.12 eV/Å. Atoms tagged 0 stayed where the potentials put them, and those tagged 2 moved as one body. The undoped stacks' and crystalline oxides' values were calculated beforehand in the DFT code, with the same PAW files. A threshold shift is the vacuum step of a blank, which is the same stack with a layer of HfO₂, less this stack's.", "check_against_measurements": "This method missed its check: for six elements, differences between mean shifts were 0.32 V off, where 0.25 was allowed and predicting no change gives 0.44. That supports a large change's direction, and not its size. The other quantities are unchecked. No measured shift was compared for Zr.", "limits": "There is no silicon channel, gate metal or fixed charge, and the layer was put at the interface by hand. The potentials have no explicit long-range electrostatics. PET-MAD's energies favour large dipoles more than r²SCAN's do, so it probably exaggerates differences between layers. The slab's free faces can set its gap. The melt's height is fixed by an assumed volume for each oxide, which the added thickness mostly repeats.", "note": "This is one small glass. Its step scatters from glass to glass by 0.6 to 1.2 V, depending on the layer, so only the mean of many is a prediction. A state's shares are as the DFT code divides it among the atoms, and another division would give other shares.", "zero_of_the_shifts": "The blank only adds HfO₂ to HfO₂, which should shift nothing, yet its vacuum step lies 0.26 ± 0.05 V from that of the stack with no layer, for an unknown cause. So the zero of these shifts is unsure by about that much, and those from the blank were mostly more negative than the measured ones.", "threshold_shift_of_all_cells_V": {"mean": -0.582, "standard_error": 0.071, "cells": 128, "mean_from_the_stack_with_no_layer": -0.317}, "r2SCAN": {"vacuum_step_hafnia_less_silica_eV": -2.223, "slab_gap_eV": 3.971, "highest_filled_state_shares": {"O": 0.93, "Si": 0.04, "Hf": 0.0, "La": 0.03, "Zr": 0.0}, "lowest_empty_state_shares": {"O": 0.33, "Si": 0.0, "Hf": 0.48, "La": 0.18, "Zr": 0.0}, "threshold_shift_V": 0.224, "largest_force_left_eV_per_angstrom": 0.078, "dopants": {"La": {"effective_coordination_number": 4.8, "oxygen_bond_angstrom": 2.388, "share_of_its_oxygens_on_Si": 0.46, "share_of_its_oxygens_on_Hf": 0.57}, "Zr": {"effective_coordination_number": 4.2, "oxygen_bond_angstrom": 2.004, "share_of_its_oxygens_on_Si": 0.44, "share_of_its_oxygens_on_Hf": 0.44}}, "Si_O_Si_bridges": 40, "oxygens_on_one_Si": 16, "O_O_bonds": 0}, "HSE06_on_that_structure": {"vacuum_step_hafnia_less_silica_eV": -2.405, "slab_gap_eV": 5.029}, "structure_from_the_learned_potentials": {"cell_angstrom": [10.5, 10.5, 30.0], "elements": "O O O O Si O O Si O O O Si O O Si O O Si O O O O O O O O O O Si O Si O Si O O Si O Si O O O O Si O Si O O Si O O Si Si Si O O Si O O O O O Si Si O Si Si O Si Si Si O O O O O O O O O O O Hf Hf O Hf Hf O O O O O O O O O O O O O Hf O Hf O Hf O O O Hf O O O O Hf O O O O O Hf O Hf O Hf Hf Hf Hf Hf Hf Hf Hf O O O Hf Hf O O Hf O O O Hf O Hf O La O O O O O O O Zr La O La O O O La La O Zr La", "tags": "101111010100111100110011010010011000100010010101010101110000000101001001112111112221212111222121222222121211122211112212112111112122122222221112111111111111111111111", "positions_angstrom": [[1.323, 1.67, 10.341], [8.316, 8.392, 5.673], [10.119, 3.364, 14.797], [1.852, 4.588, 14.437], [0.818, 1.45, 11.893], [8.947, 4.088, 12.535], [6.318, 6.711, 5.494], [1.257, 3.095, 14.296], [1.421, 1.264, 5.748], [5.058, 1.505, 10.367], [6.534, 1.057, 6.173], [5.37, 5.598, 6.186], [6.0, 9.404, 10.5], [4.256, 5.377, 9.992], [6.2, 8.368, 11.764], [9.706, 1.596, 11.806], [9.181, 1.003, 5.814], [1.27, 0.757, 9.045], [7.561, 8.798, 12.596], [7.382, 2.281, 11.241], [0.269, 9.429, 5.949], [5.67, 9.144, 5.981], [9.852, 5.979, 14.322], [3.143, 7.565, 9.043], [2.613, 5.385, 7.789], [6.055, 6.769, 11.384], [7.86, 4.992, 8.35], [8.038, 2.604, 7.531], [4.994, 5.475, 11.438], [3.978, 0.631, 5.949], [2.709, 4.539, 6.405], [9.35, 6.134, 10.31], [2.426, 8.672, 9.991], [3.137, 3.019, 6.702], [5.168, 0.045, 8.246], [8.206, 8.943, 8.573], [1.218, 9.634, 9.463], [0.126, 0.5, 6.332], [1.202, 4.577, 5.813], [2.591, 0.856, 8.118], [3.948, 8.416, 18.775], [9.595, 8.329, 7.994], [6.825, 8.054, 6.256], [4.042, 5.809, 12.689], [2.78, 1.459, 6.617], [5.488, 3.931, 11.673], [8.992, 4.563, 6.011], [9.093, 4.584, 14.073], [10.44, 6.802, 6.02], [3.545, 9.818, 10.408], [10.389, 5.257, 6.493], [2.348, 8.316, 18.77], [3.793, 6.082, 8.63], [1.26, 0.06, 12.545], [9.355, 3.542, 10.012], [5.807, 2.329, 11.568], [3.939, 5.173, 5.517], [8.042, 10.459, 8.008], [7.034, 8.044, 7.884], [0.086, 0.824, 7.944], [4.993, 6.322, 7.586], [9.786, 8.22, 6.379], [7.77, 4.099, 7.001], [8.454, 8.903, 10.136], [9.235, 4.966, 9.22], [4.952, 10.464, 9.844], [6.305, 4.276, 6.342], [5.329, 0.082, 6.623], [8.848, 2.915, 11.41], [7.97, 1.132, 6.896], [10.423, 5.112, 8.128], [1.862, 7.99, 11.356], [10.098, 5.472, 18.629], [5.405, 3.026, 16.335], [5.704, 7.098, 24.452], [9.729, 7.0, 20.829], [4.833, 3.599, 20.832], [4.784, 1.928, 18.615], [4.353, 0.123, 20.852], [1.638, 7.307, 19.874], [8.466, 1.847, 22.689], [1.746, 8.844, 24.078], [4.332, 0.095, 22.979], [5.207, 4.974, 18.418], [9.58, 3.597, 22.978], [5.686, 5.483, 20.318], [5.744, 5.341, 22.496], [3.986, 10.339, 16.513], [6.767, 7.379, 19.937], [10.138, 3.691, 20.718], [8.146, 7.093, 24.504], [2.894, 0.094, 24.502], [3.217, 5.345, 22.69], [7.662, 4.476, 14.8], [0.453, 7.096, 24.45], [5.306, 6.024, 15.592], [5.704, 3.594, 24.453], [0.496, 8.843, 22.493], [2.894, 3.594, 24.506], [1.746, 5.344, 24.078], [8.145, 0.094, 24.502], [6.998, 8.843, 24.079], [1.709, 8.06, 17.316], [1.746, 1.842, 24.078], [2.807, 4.987, 16.779], [0.494, 5.345, 22.492], [9.783, 0.089, 20.8], [0.089, 8.82, 20.382], [4.518, 7.051, 20.91], [3.217, 1.846, 22.689], [8.468, 8.844, 22.689], [8.466, 5.345, 22.688], [8.386, 6.798, 18.965], [7.462, 2.208, 19.746], [8.325, 3.66, 17.172], [10.099, 0.448, 16.098], [8.145, 3.596, 24.506], [5.744, 1.836, 22.496], [0.758, 5.43, 20.332], [0.494, 1.836, 22.494], [6.606, 4.72, 16.492], [6.215, 9.703, 18.345], [6.997, 1.843, 24.08], [5.448, 8.93, 20.24], [8.884, 1.872, 15.968], [3.51, 3.748, 18.153], [5.517, 1.064, 16.923], [8.828, 3.487, 19.09], [4.331, 3.596, 22.982], [5.633, 1.708, 20.418], [2.894, 7.094, 24.503], [5.745, 8.842, 22.496], [7.555, 1.044, 17.268], [9.582, 0.095, 22.977], [6.997, 5.344, 24.08], [3.217, 8.844, 22.689], [0.454, 3.596, 24.448], [4.332, 7.096, 22.979], [5.704, 0.096, 24.452], [0.453, 0.095, 24.45], [9.802, 1.703, 18.688], [8.184, 0.229, 19.08], [5.106, 8.886, 12.874], [9.582, 7.095, 22.977], [8.029, 1.321, 14.313], [0.822, 6.119, 16.216], [1.934, 1.975, 15.167], [1.325, 2.754, 12.712], [2.203, 2.19, 18.148], [5.524, 1.42, 12.884], [2.657, 7.293, 14.81], [9.147, 8.796, 18.913], [6.212, 10.019, 15.414], [6.762, 0.007, 13.638], [5.299, 8.255, 16.714], [7.478, 6.518, 17.248], [9.749, 7.872, 11.504], [2.27, 4.334, 19.702], [7.642, 5.016, 19.811], [1.615, 9.738, 19.33], [1.714, 0.371, 16.785], [1.198, 1.783, 20.151], [6.914, 10.431, 20.599], [3.601, 5.614, 14.623], [2.872, 9.077, 13.139]]}, "structure_after_r2SCAN": {"cell_angstrom": [10.5, 10.5, 30.0], "elements": "O O O O Si O O Si O O O Si O O Si O O Si O O O O O O O O O O Si O Si O Si O O Si O Si O O O O Si O Si O O Si O O Si Si Si O O Si O O O O O Si Si O Si Si O Si Si Si O O O O O O O O O O O Hf Hf O Hf Hf O O O O O O O O O O O O O Hf O Hf O Hf O O O Hf O O O O Hf O O O O O Hf O Hf O Hf Hf Hf Hf Hf Hf Hf Hf O O O Hf Hf O O Hf O O O Hf O Hf O La O O O O O O O Zr La O La O O O La La O Zr La", "tags": "101111010100111100110011010010011000100010010101010101110000000101001001112111112221212111222121222222121211122211112212112111112122122222221112111111111111111111111", "positions_angstrom": [[1.313, 1.696, 10.328], [8.316, 8.392, 5.673], [9.944, 3.818, 14.629], [1.633, 5.052, 14.132], [0.796, 1.627, 11.882], [8.712, 4.131, 12.369], [6.318, 6.711, 5.494], [1.066, 3.548, 14.107], [1.421, 1.264, 5.748], [4.958, 1.609, 10.303], [6.534, 1.057, 6.173], [5.37, 5.598, 6.186], [6.044, 9.609, 10.592], [4.31, 5.421, 9.983], [6.304, 8.484, 11.778], [9.678, 1.636, 11.807], [9.181, 1.003, 5.814], [1.27, 0.757, 9.045], [7.66, 8.949, 12.608], [7.336, 2.124, 11.216], [0.269, 9.429, 5.949], [5.67, 9.144, 5.981], [9.647, 6.322, 13.789], [3.126, 7.563, 9.045], [2.613, 5.385, 7.789], [6.122, 6.887, 11.362], [7.86, 4.992, 8.35], [8.038, 2.604, 7.531], [5.1, 5.558, 11.391], [3.978, 0.631, 5.949], [2.709, 4.539, 6.405], [9.378, 6.09, 10.335], [2.434, 8.682, 9.985], [3.137, 3.019, 6.702], [5.168, 0.045, 8.246], [8.206, 8.943, 8.573], [1.232, 9.646, 9.459], [0.126, 0.5, 6.332], [1.202, 4.577, 5.813], [2.591, 0.856, 8.118], [3.799, 8.82, 18.428], [9.595, 8.329, 7.994], [6.825, 8.054, 6.256], [4.114, 5.826, 12.623], [2.78, 1.459, 6.617], [5.647, 4.022, 11.575], [8.992, 4.563, 6.011], [8.882, 4.898, 13.772], [10.44, 6.802, 6.02], [3.572, 9.823, 10.399], [10.389, 5.257, 6.493], [2.202, 8.69, 18.47], [3.793, 6.082, 8.63], [1.335, 0.36, 12.683], [9.3, 3.496, 9.945], [5.759, 2.402, 11.491], [3.939, 5.173, 5.517], [8.042, 10.459, 8.008], [7.034, 8.044, 7.884], [0.086, 0.824, 7.944], [4.993, 6.322, 7.586], [9.786, 8.22, 6.379], [7.77, 4.099, 7.001], [8.39, 8.827, 10.14], [9.235, 4.966, 9.22], [4.949, 10.541, 9.837], [6.305, 4.276, 6.342], [5.329, 0.082, 6.623], [8.76, 2.89, 11.33], [7.97, 1.132, 6.896], [10.423, 5.112, 8.128], [1.876, 8.087, 11.388], [9.961, 5.865, 18.333], [5.225, 3.441, 16.018], [5.566, 7.503, 24.145], [9.598, 7.404, 20.53], [4.675, 3.991, 20.521], [4.748, 2.3, 18.278], [4.21, 0.531, 20.546], [1.51, 7.698, 19.597], [8.328, 2.252, 22.382], [1.608, 9.249, 23.771], [4.195, 0.5, 22.672], [5.072, 5.341, 18.142], [9.442, 4.002, 22.672], [5.548, 5.893, 20.018], [5.607, 5.746, 22.189], [3.92, 10.734, 16.026], [6.602, 7.774, 19.611], [9.999, 4.087, 20.427], [8.008, 7.498, 24.197], [2.756, 0.5, 24.196], [3.08, 5.75, 22.384], [7.469, 4.943, 14.522], [0.315, 7.502, 24.143], [5.172, 6.414, 15.43], [5.566, 3.999, 24.147], [0.358, 9.248, 22.186], [2.756, 3.999, 24.199], [1.608, 5.749, 23.771], [8.007, 0.499, 24.195], [6.86, 9.248, 23.772], [1.528, 8.405, 17.038], [1.609, 2.247, 23.771], [2.644, 5.299, 16.501], [0.357, 5.75, 22.185], [9.645, 0.497, 20.487], [-0.052, 9.222, 20.073], [4.366, 7.459, 20.602], [3.079, 2.251, 22.383], [8.33, 9.249, 22.382], [8.328, 5.751, 22.381], [8.251, 7.198, 18.684], [7.362, 2.592, 19.501], [8.175, 4.057, 16.907], [10.014, 0.681, 15.866], [8.007, 4.001, 24.199], [5.606, 2.242, 22.189], [0.626, 5.82, 20.026], [0.356, 2.241, 22.187], [6.479, 5.094, 16.24], [6.094, 10.104, 18.065], [6.859, 2.248, 23.773], [5.29, 9.332, 19.915], [8.892, 2.205, 15.825], [3.4, 4.089, 17.878], [5.425, 1.464, 16.55], [8.683, 3.892, 18.817], [4.194, 4.001, 22.675], [5.506, 2.107, 20.11], [2.756, 7.499, 24.197], [5.607, 9.247, 22.189], [7.433, 1.46, 17.01], [9.445, 0.5, 22.67], [6.859, 5.749, 23.773], [3.079, 9.25, 22.382], [0.316, 4.002, 24.141], [4.194, 7.502, 22.672], [5.566, 0.501, 24.145], [0.315, 0.5, 24.143], [9.68, 2.142, 18.302], [8.025, 0.609, 18.793], [5.218, 8.951, 12.921], [9.445, 7.5, 22.67], [7.957, 1.736, 14.196], [0.662, 6.507, 15.883], [1.718, 2.553, 15.129], [1.177, 3.048, 12.575], [2.183, 2.472, 17.932], [5.409, 1.54, 12.83], [2.595, 7.589, 14.615], [8.996, 9.19, 18.635], [6.294, 10.354, 15.229], [6.879, 0.277, 13.455], [5.269, 8.612, 16.374], [7.37, 6.915, 16.968], [9.772, 7.827, 11.545], [2.114, 4.712, 19.379], [7.503, 5.423, 19.543], [1.474, 10.118, 19.01], [1.654, 0.715, 16.474], [1.045, 2.173, 19.841], [6.765, 10.824, 20.314], [3.499, 5.868, 14.489], [2.99, 9.361, 13.031]]}, "run_times": ["melt and quench of 2 cells with the learned potential PET-MAD, 64 runs (165 atoms): 2,070 to 5,464 s each on 4 vCPUs (AMD EPYC, Intel Xeon).", "r²SCAN relaxation, 128 runs (165 atoms): 116 to 907 s each on 16 vCPUs (AMD EPYC, Intel Xeon).", "HSE06 single point, 4 runs (165 atoms): 551 to 879 s each on 16 vCPUs (AMD EPYC, Intel Xeon)."]}